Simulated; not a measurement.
{"material": "amorphous SiO₂/largely crystalline HfO₂ with an oxide layer of 75% Ba and 25% Gd", "family": "dipole layers between amorphous silica and largely crystalline hafnia", "design": {"dopant": "Gd", "codopant": "Ba", "share": 75}, "added_cations_1e14_per_cm2": {"Ba": 5.44, "Gd": 1.81}, "method": "Learned potentials made this structure. NEP89 quenched the two films, and PET-MAD relaxed them, and then, with every mass set to 25 u, melted the middle of the stack at 5000 K, held it at 3200 K for 4.5 ps, cooled it to 1400 K in 9 ps and then to 100 K, and relaxed it. r²SCAN in VASP at 420 eV (PAW, Γ point, dipole correction) then relaxed it for up to 12 steps, towards 0.12 eV/Å. Atoms tagged 0 stayed where the potentials put them, and those tagged 2 moved as one body. A threshold shift is the vacuum step of a blank, which is the same stack with a layer of HfO₂, less this stack's. The learned potential is poor for open 4f shells, so it melted Y in place of Gd, and only the DFT relaxation tells the two apart. There Gd is trivalent, with its 4f electrons held in the core, so their levels are left out of the gap. Our DFT code has no PAW file of Eu, Gd or Yb with 4f in the core, so VASP calculated these cells. The undoped ones are our DFT code's.", "check_against_measurements": "This method missed its check: for six elements, differences between mean shifts were 0.32 V off, where 0.25 was allowed and predicting no change gives 0.44. That supports a large change's direction, and not its size. The other quantities are unchecked. No measured shift was compared for Ba. Measured with Gd alone, in other stacks: about −0.35 V from a cap of unknown dose, though +0.11 V without the gate's silicon overlayer (Caraveo-Frescas et al., Applied Physics Letters, 2012).", "limits": "There is no silicon channel, gate metal or fixed charge, and the layer was put at the interface by hand. The potentials have no explicit long-range electrostatics. PET-MAD's energies favour large dipoles more than r²SCAN's do, so it probably exaggerates differences between layers. The slab's free faces can set its gap. The melt's height is fixed by an assumed volume for each oxide, which the added thickness mostly repeats.", "note": "This is one small glass. Its step scatters from glass to glass by 0.6 to 1.2 V, depending on the layer, so only the mean of many is a prediction. A state's shares are of its weight inside VASP's PAW spheres, and another division would give other shares.", "zero_of_the_shifts": "The blank only adds HfO₂ to HfO₂, which should shift nothing, yet its vacuum step lies 0.26 ± 0.05 V from that of the stack with no layer, for an unknown cause. So the zero of these shifts is unsure by about that much, and those from the blank were mostly more negative than the measured ones.", "threshold_shift_of_all_cells_V": {"mean": -1.005, "standard_error": 0.079, "cells": 126, "mean_from_the_stack_with_no_layer": -0.74}, "r2SCAN": {"vacuum_step_hafnia_less_silica_eV": -0.832, "slab_gap_eV": 3.798, "highest_filled_state_shares": {"O": 0.97, "Si": 0.0, "Hf": 0.0, "Ba": 0.01, "Gd": 0.02}, "lowest_empty_state_shares": {"O": 0.24, "Si": 0.0, "Hf": 0.49, "Ba": 0.23, "Gd": 0.03}, "threshold_shift_V": -0.137, "largest_force_left_eV_per_angstrom": 0.164, "dopants": {"Ba": {"effective_coordination_number": 5.13, "oxygen_bond_angstrom": 2.68, "share_of_its_oxygens_on_Si": 0.71, "share_of_its_oxygens_on_Hf": 0.39}, "Gd": {"effective_coordination_number": 5.18, "oxygen_bond_angstrom": 2.298, "share_of_its_oxygens_on_Si": 0.73, "share_of_its_oxygens_on_Hf": 0.45}}, "Si_O_Si_bridges": 40, "oxygens_on_one_Si": 16, "O_O_bonds": 0}, "structure_from_the_learned_potentials": {"cell_angstrom": [10.5, 10.5, 30.0], "elements": "O O O Si O O Si O O Si Si Si O O Si Si O Si O Si O Si Si Si O O Si O Si O O O Si Si O O Si O O Si O O Si O O O O O O O O O O Si O Si Si O O Si O O O O O O O O Si O O O O Hf Hf O O O O O O O O Hf Hf O O Hf O O O Hf O O O O Hf Hf O O O O Hf O Hf O O O Hf O Hf Hf O O O O O Hf Hf Hf O O O Hf Hf O O Hf O Hf O O O Hf O Hf O O O O Hf O Hf O O Ba O O Gd Gd O O O O Ba O O Ba Ba Ba Ba", "tags": "01101111001111000100001000001101110101111011110100001100111001111000101021211221222121121211111111222211122221221211122112212211122222112112221111111111111111111", "positions_angstrom": [[9.99, 1.163, 5.552], [5.665, 9.734, 10.78], [4.343, 2.577, 13.832], [6.334, 0.602, 7.342], [10.28, 8.508, 9.493], [8.555, 5.306, 14.319], [9.437, 3.925, 14.114], [1.549, 7.473, 10.952], [8.33, 4.993, 8.044], [7.31, 4.896, 9.308], [1.035, 2.978, 9.012], [4.525, 8.952, 9.978], [7.877, 8.519, 10.482], [0.121, 3.859, 10.037], [10.016, 8.405, 7.932], [2.273, 7.023, 7.162], [2.165, 5.665, 6.264], [7.9, 7.046, 11.092], [5.89, 4.426, 8.628], [10.462, 2.546, 6.341], [2.137, 4.033, 8.333], [7.879, 7.685, 6.118], [1.399, 4.058, 16.26], [8.198, 4.75, 6.428], [9.816, 9.944, 7.432], [5.176, 10.099, 6.79], [4.969, 8.501, 7.012], [7.59, 0.715, 6.323], [0.41, 8.837, 16.316], [6.888, 6.217, 10.094], [8.616, 7.689, 7.556], [0.252, 7.618, 15.318], [9.449, 4.42, 10.985], [0.46, 8.677, 10.932], [2.608, 6.528, 8.687], [7.984, 3.901, 10.43], [9.007, 10.452, 6.107], [3.645, 0.146, 14.664], [2.943, 5.29, 11.143], [7.211, 10.048, 10.305], [1.145, 10.181, 11.067], [3.49, 7.952, 6.567], [7.103, 6.155, 14.044], [10.098, 8.506, 12.247], [8.002, 0.574, 11.184], [1.92, 9.19, 16.931], [8.546, 9.016, 5.355], [0.323, 4.249, 14.949], [6.987, 0.029, 8.707], [0.841, 7.789, 7.211], [8.214, 6.169, 5.585], [1.482, 3.083, 5.98], [4.011, 7.658, 10.791], [3.289, 1.35, 13.608], [6.249, 7.796, 6.274], [5.566, 3.624, 7.229], [2.812, 6.634, 10.318], [7.282, 6.829, 12.562], [1.895, 1.857, 9.82], [2.477, 4.132, 6.748], [10.492, 2.224, 7.924], [10.499, 10.295, 15.67], [3.287, 1.065, 11.937], [3.343, 10.068, 9.708], [2.947, 4.149, 15.848], [5.664, 2.043, 7.542], [4.088, 3.887, 6.601], [4.992, 8.235, 8.601], [2.45, 0.557, 10.638], [6.736, 4.058, 6.181], [9.29, 6.066, 11.015], [9.41, 3.754, 5.998], [3.462, 0.461, 22.631], [8.981, 0.47, 20.471], [2.05, 5.718, 23.116], [5.074, 3.877, 18.994], [2.357, 0.557, 18.891], [8.67, 2.219, 24.596], [8.672, 9.215, 24.597], [6.985, 7.273, 15.167], [0.935, 0.468, 22.831], [6.186, 3.969, 22.831], [0.613, 9.219, 24.643], [6.151, 5.643, 19.005], [9.966, 0.467, 24.223], [7.605, 0.383, 18.966], [2.305, 5.674, 20.981], [2.051, 9.217, 23.116], [6.233, 2.333, 17.064], [8.671, 5.719, 24.598], [1.0, 5.37, 17.154], [8.848, 3.962, 20.465], [4.822, 2.141, 20.717], [5.081, 0.356, 18.924], [7.532, 9.249, 21.014], [4.922, 7.731, 18.783], [3.601, 7.492, 20.47], [6.197, 2.165, 19.078], [8.714, 7.462, 22.639], [3.421, 9.215, 24.589], [8.714, 0.463, 22.64], [0.612, 2.218, 24.644], [1.106, 9.334, 19.062], [2.274, 9.274, 20.88], [1.211, 5.526, 19.167], [6.187, 0.47, 22.831], [3.461, 3.965, 22.633], [0.933, 3.968, 22.828], [4.714, 7.468, 24.218], [7.587, 5.703, 20.995], [7.302, 9.219, 23.124], [2.049, 2.219, 23.116], [7.562, 2.264, 20.827], [5.86, 2.218, 24.644], [4.784, 5.799, 20.552], [10.078, 2.174, 20.815], [2.303, 2.169, 20.99], [4.714, 0.467, 24.216], [9.966, 3.967, 24.222], [1.043, 2.249, 19.348], [7.62, 4.12, 18.878], [0.936, 7.467, 22.83], [6.187, 7.469, 22.833], [3.766, 3.931, 20.549], [4.714, 3.967, 24.217], [5.861, 5.717, 24.645], [4.816, 9.196, 20.874], [6.211, 9.237, 19.438], [10.151, 8.501, 17.738], [7.301, 2.219, 23.123], [3.419, 2.216, 24.587], [3.421, 5.719, 24.588], [0.614, 5.716, 24.643], [9.966, 7.467, 24.222], [10.353, 0.606, 18.852], [8.75, 7.489, 20.564], [3.463, 7.463, 22.632], [2.073, 7.426, 19.068], [10.025, 6.062, 20.114], [8.711, 3.966, 22.64], [7.301, 5.718, 23.125], [5.86, 9.22, 24.644], [3.681, 0.462, 20.495], [10.334, 3.878, 19.064], [10.04, 9.109, 20.432], [4.924, 3.941, 11.789], [8.763, 2.57, 14.513], [5.908, 5.053, 14.054], [2.028, 0.752, 16.05], [5.116, 3.75, 15.794], [7.488, 7.492, 18.97], [1.735, 1.653, 14.029], [2.409, 3.874, 19.073], [5.748, 5.579, 17.072], [4.553, 7.644, 16.168], [1.055, 2.599, 16.983], [9.828, 3.939, 12.494], [8.88, 6.366, 16.823], [9.788, 0.561, 12.976], [0.907, 6.449, 13.274], [8.809, 1.53, 16.828]]}, "structure_after_r2SCAN": {"cell_angstrom": [10.5, 10.5, 30.0], "elements": "O O O Si O O Si O O Si Si Si O O Si Si O Si O Si O Si Si Si O O Si O Si O O O Si Si O O Si O O Si O O Si O O O O O O O O O O Si O Si Si O O Si O O O O O O O O Si O O O O Hf Hf O O O O O O O O Hf Hf O O Hf O O O Hf O O O O Hf Hf O O O O Hf O Hf O O O Hf O Hf Hf O O O O O Hf Hf Hf O O O Hf Hf O O Hf O Hf O O O Hf O Hf O O O O Hf O Hf O O Ba O O Gd Gd O O O O Ba O O Ba Ba Ba Ba", "tags": "01101111001111000100001000001101110101111011110100001100111001111000101021211221222121121211111111222211122221221211122112212211122222112112221111111111111111111", "positions_angstrom": [[9.99, 1.163, 5.552], [5.641, 9.731, 10.779], [4.163, 2.574, 13.819], [6.334, 0.602, 7.342], [10.28, 8.466, 9.484], [8.2, 5.281, 14.247], [9.117, 3.929, 14.052], [1.539, 7.462, 10.972], [8.33, 4.993, 8.044], [7.31, 4.896, 9.308], [1.028, 2.983, 9.016], [4.507, 8.933, 9.979], [7.872, 8.557, 10.419], [0.101, 3.85, 10.045], [10.016, 8.405, 7.932], [2.273, 7.023, 7.162], [2.165, 5.665, 6.264], [7.885, 7.085, 11.035], [5.89, 4.426, 8.628], [10.462, 2.546, 6.341], [2.137, 4.033, 8.333], [7.879, 7.685, 6.118], [0.992, 4.105, 16.212], [8.198, 4.75, 6.428], [9.816, 9.944, 7.432], [5.176, 10.099, 6.79], [4.969, 8.501, 7.012], [7.59, 0.715, 6.323], [0.056, 8.884, 16.106], [6.897, 6.253, 10.023], [8.616, 7.689, 7.556], [-0.078, 7.629, 15.158], [9.403, 4.42, 10.959], [0.437, 8.653, 10.928], [2.608, 6.528, 8.687], [7.946, 3.887, 10.415], [9.007, 10.452, 6.107], [3.45, 0.118, 14.668], [2.901, 5.253, 11.118], [7.181, 10.064, 10.294], [1.098, 10.165, 11.024], [3.49, 7.952, 6.567], [6.827, 6.216, 13.901], [10.027, 8.491, 12.208], [7.927, 0.633, 11.157], [1.522, 9.226, 16.814], [8.546, 9.016, 5.355], [-0.021, 4.271, 14.884], [6.987, 0.029, 8.707], [0.841, 7.789, 7.211], [8.214, 6.169, 5.585], [1.482, 3.083, 5.98], [4.0, 7.637, 10.792], [3.139, 1.33, 13.599], [6.249, 7.796, 6.274], [5.566, 3.624, 7.229], [2.793, 6.617, 10.325], [7.211, 6.906, 12.474], [1.885, 1.849, 9.806], [2.477, 4.132, 6.748], [10.492, 2.224, 7.924], [10.233, 10.349, 15.429], [3.224, 1.016, 11.934], [3.321, 10.045, 9.696], [2.543, 4.115, 15.801], [5.664, 2.043, 7.542], [4.088, 3.887, 6.601], [4.992, 8.235, 8.601], [2.411, 0.53, 10.615], [6.736, 4.058, 6.181], [9.26, 6.07, 10.978], [9.41, 3.754, 5.998], [2.891, 0.585, 22.403], [8.421, 0.583, 20.266], [1.478, 5.842, 22.888], [4.538, 4.002, 18.765], [1.796, 0.673, 18.671], [8.099, 2.343, 24.367], [8.101, 9.339, 24.368], [6.678, 7.356, 15.007], [0.363, 0.592, 22.602], [5.614, 4.093, 22.603], [0.042, 9.343, 24.414], [5.616, 5.773, 18.84], [9.395, 0.591, 23.994], [7.033, 0.482, 18.796], [1.753, 5.788, 20.788], [1.48, 9.342, 22.888], [5.825, 2.394, 16.923], [8.1, 5.843, 24.37], [0.587, 5.458, 17.03], [8.293, 4.09, 20.262], [4.256, 2.27, 20.502], [4.514, 0.487, 18.727], [6.959, 9.363, 20.811], [4.356, 7.86, 18.605], [3.035, 7.619, 20.263], [5.671, 2.294, 18.913], [8.143, 7.586, 22.41], [2.849, 9.34, 24.361], [8.143, 0.587, 22.411], [0.041, 2.343, 24.415], [0.55, 9.449, 18.875], [1.701, 9.421, 20.671], [0.662, 5.643, 19.03], [5.615, 0.594, 22.602], [2.89, 4.089, 22.404], [0.362, 4.092, 22.6], [4.143, 7.592, 23.989], [6.998, 5.84, 20.775], [6.731, 9.343, 22.895], [1.478, 2.343, 22.887], [6.994, 2.388, 20.625], [5.289, 2.342, 24.416], [4.203, 5.921, 20.329], [9.489, 2.296, 20.59], [1.731, 2.266, 20.776], [4.142, 0.591, 23.988], [9.395, 4.091, 23.994], [0.462, 2.369, 19.135], [7.073, 4.258, 18.707], [0.364, 7.591, 22.601], [5.616, 7.593, 22.604], [3.223, 4.052, 20.336], [4.143, 4.092, 23.988], [5.29, 5.841, 24.416], [4.229, 9.332, 20.681], [5.62, 9.365, 19.269], [9.658, 8.658, 17.472], [6.73, 2.343, 22.894], [2.848, 2.34, 24.358], [2.85, 5.843, 24.359], [0.043, 5.841, 24.414], [9.395, 7.591, 23.993], [9.784, 0.712, 18.666], [8.169, 7.619, 20.359], [2.892, 7.588, 22.403], [1.475, 7.546, 18.93], [9.439, 6.204, 19.9], [8.14, 4.09, 22.411], [6.73, 5.843, 22.896], [5.289, 9.344, 24.415], [3.105, 0.602, 20.286], [9.797, 4.03, 18.901], [9.456, 9.213, 20.192], [4.821, 3.775, 11.709], [8.438, 2.557, 14.391], [5.588, 5.17, 13.854], [1.736, 0.837, 16.044], [4.743, 3.871, 15.694], [6.924, 7.642, 18.762], [1.577, 1.656, 13.94], [1.853, 3.987, 18.911], [5.337, 5.758, 16.894], [4.256, 7.896, 15.934], [0.579, 2.66, 16.913], [9.667, 3.954, 12.479], [8.447, 6.424, 16.728], [9.735, 0.623, 12.879], [0.739, 6.376, 13.239], [8.187, 1.19, 16.527]]}, "run_times": ["melt and quench of 2 cells with the learned potential PET-MAD, 64 runs (161 atoms): 1,948 to 7,378 s each on 4 vCPUs (AMD EPYC, Intel Xeon).", "r²SCAN relaxation in VASP, 126 runs (161 atoms): 1,208 to 7,001 s each on 16 vCPUs (AMD EPYC, Intel Xeon).", "HSE06 single point in VASP, 4 runs (161 atoms): 1,937 to 2,268 s each on 16 vCPUs (AMD EPYC)."]}